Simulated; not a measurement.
{"formula": "YSbF8", "space_group": "P2_1/m", "property": "Mössbauer parameters", "of": {"nucleus": "121Sb"}, "method": {"name": "r²SCAN", "program": "dft", "known_error": "In our tests its isomer shifts missed 16 measured ones by 0.5 mm/s on average, and its quadrupole couplings missed 83 measured ones of various elements, three of them Sb's, by 10% in the median."}, "notes": ["The parameters are for atoms at rest. Velocities are for the γ ray of 37.13 keV. The coupling is eQVzz, for the ground level's tabulated quadrupole moment Q of −543 mb (Stone, IAEA, INDC(NDS)-0833, 2021).", "The isomer shift is against InSb, from the density at the nucleus by a straight line that is fitted to the measured shifts of 16 sites. In our tests that line put InSb itself at +0.47 mm/s, and not at zero. How well it ranks similar crystals hasn't been tested.", "Spin–orbit coupling is left out, which can move the gradients at and beside Sb. In our tests it moved some heavy elements' by next to nothing, and Bi's in Bi₂Se₃ by over half.", "The remaining notes are on the crystal's structure and ground state.", "The gap of a halide in r²SCAN is typically 25 to 35% too narrow, by our tests."], "values": {"sites": {"Sb": {"isomer_shift_mm_per_s": 10.08, "quadrupole_coupling_mm_per_s": 2.9, "Vzz_1e21_V_per_m2": -6.61, "asymmetry": 0.36, "Vzz_axis": "towards a neighbouring F"}}}, "structure": {"cell": {"a": 6.247, "b": 6.484, "c": 6.937, "beta": 105.78}, "sites": [["Y", "2e", 0.0824, 0.25, 0.4239], ["Sb", "2e", 0.698, 0.25, 0.8095], ["F", "2e", 0.459, 0.25, 0.9197], ["F", "2e", 0.4968, 0.25, 0.5494], ["F", "2e", 0.887, 0.25, 0.0783], ["F", "2e", 0.9689, 0.25, 0.733], ["F", "4f", 0.1949, 0.5294, 0.5999], ["F", "4f", 0.2749, 0.0414, 0.2087]], "relaxed_in": "r²SCAN", "starting_structure": "a guess, made by putting other elements into another crystal's structure, and relaxing or resizing it with learned potentials"}, "ground_state": {"method": "r²SCAN", "program": "dft", "energy_above_hull_meV_per_atom": 0, "magnetic_order": "none"}, "notes_on_the_results": {"notes": ["By Löwdin's projections, Sb's valence shell holds 0.87 s and 1.45 p electrons, of which the p orbital along the axis of Vzz holds 0.48 electrons, and the two across it 0.48 each on average. These counts move charge from anions to cations, so they compare only between sites with like neighbours, and to about 0.03 electron. In our tests an imbalance of under 0.2 electron followed the gradient poorly. In a few test crystals an s electron was worth about −19 mm/s of shift, and a p electron +1."]}, "run_times": {"this_property": ["r²SCAN single point with electric field gradients (20 atoms, 150 k-points): 8 s on 16 vCPUs (AMD EPYC).", "r²SCAN single point (20 atoms, 150 k-points): 12 s on 16 vCPUs (AMD EPYC).", "Together these used 5.3 vCPU-minutes."]}}